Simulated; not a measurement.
{"property": "hyperfine couplings of a paramagnetic defect, as ESR and ENDOR would see them", "host": "Hf₀.₅Zr₀.₅O₂ in hafnia's polar orthorhombic form, with Hf and Zr in alternate (001) planes", "formula": "HfZrO4", "defect": "Al on a site of Zr next to F on a site of O", "symbol": "Al_Zr–F_O", "charge": 1, "spin_S": "1/2", "lies_on": "site 2 of O's 4 kinds (2 Hf and 1 Zr at a mean 2.11 Å in the crystal)", "method": "Every coupling is calculated by DFT, and not measured, in the plane-wave PAW program VASP 6.6.1 (a patched build), with the tensors as in Szász, Hornos, Marsman and Gali (Phys. Rev. B 88, 075202). Each is under its method's name: the screened hybrid HSE06; DD-PBE0, an unscreened hybrid with a share of 1/ε∞ = 0.205 of exact exchange (with ε∞ from r²SCAN in our DFT code); the meta-GGA r²SCAN; or the GGA PBEsol. With less exact exchange a trapped carrier tends to spread further. The cell has 144 sites, on r²SCAN's lattice from our DFT code, with the Γ point alone, a cutoff of 400 eV and the PAW files Al_GW, F, Hf_sv, O and Zr_sv_GW. The starting structure and the spin came from an earlier search over sites, shapes and spins, in r²SCAN and HSE06 in our DFT code. HSE06 relaxed it at that spin, aiming at forces under 0.05 eV/Å. Each method was then made self-consistent at that one structure and spin, from HSE06's orbitals. The contact term includes VASP's perturbative term for the core's polarisation at F and O, which VASP finds with a GGA's potential in every method. It leaves out the frozen core's polarisation at Al, Hf and Zr. No quadrupole coupling is given for Hf, as the field gradient there depends too much on the PAW file or on spin–orbit coupling. The calculation is scalar-relativistic, with no spin–orbit coupling, and so has no g shift and no orbital term. It has no vibrations either. Nuclear spins, moments and abundances are from EasySpin's table, after Stone (IAEA INDC(NDS)-0658 and 0650).", "lab_check": "For nuclei other than transition-metal guests' own, the method passed its check against 73 measured couplings of 45 centres: HSE06's median error in a coupling's size was 7%, with 65 within 30%. DD-PBE0's was 7%, r²SCAN's 10% and PBEsol's 19%. HSE06's median error in 16 measured quadrupole couplings' sizes was 8%, and 58 of 71 centres had the point group of their source's model. Signs weren't checked, and many of the measured values were read from abstracts or from others' tables. Another 8 measured centres have no finished calculation.", "known_error": "In tests in HSE06 on a few centres, the largest coupling of the atom with the most spin changed by up to 7% in a cell twice as large (5 centres, in SiC, AlN, Si₃N₄ and HfO₂), by up to 3% with a higher cutoff and finer grids (9 centres), and by under 1% when relaxed further (10). In the first two of those tests, weaker couplings changed by up to 11% and 6%. All of those were at the Γ point. For five more centres in smaller cells of InGaZnO₄, In₂O₃ and ZnO, three of them at a mean-value point, the higher cutoff and finer grids changed none by over 4%. In narrower gaps the spin reaches further, and the errors are larger: for Se⁺ in Si, in PBEsol, 512 sites on a mesh changed the nearest Si's coupling by about 20%, and a weaker one by over a factor of two. Each PAW file was tested on a few small radicals or free ions, against all-electron X2C in PySCF in the same functional, with the coupling's operator by our own code. Each isotope below has VASP's error in a for the worst test with s-like spin, and for the worst with pure p or d spin, whose a comes from polarisation alone, where there was such a test. Those errors are percentages of the all-electron HSE06 value, and a positive one lies on the side away from zero. With p or d spin, much of r²SCAN's and PBEsol's difference from HSE06 in a is this error in the core's treatment, so b and the atoms' spins compare the functionals more fairly. The field gradients weren't tested in that way. Quadrupole couplings of B, Zn, Ga, Ge and In may be somewhat off. Searching 61 defects again, with three times the random moves, found a lower state at 7 of their 183 stable charges (4%).", "definitions": "Couplings are for H = S·A·I, with the state's whole spin S, and include the sign of the isotope's magnetic moment. The isotropic part a is the contact term. The axial part b is half of the dipolar principal value of largest size, so an axial tensor has a + 2b along its axis and a − b across it. At g = 2, 28.0 MHz splits a line by 1 mT. Vzz is the electric field gradient's principal value of largest size, and η is |Vxx − Vyy|/|Vzz|. In the methods other than HSE06, b and Vzz are from the principal values whose axes lie nearest to HSE06's. An atom's spin is the net spin, in electrons, of all the space that is nearer to it than to any other atom, so a vacancy's is shared among its neighbours. The parts by angular momentum are those within its PAW sphere, which misses much of a diffuse orbital and can take in some of a neighbour's. Places are in Å from the defect's middle. They and the axes are in the Cartesian frame of the primitive cell below. A small v is a vacancy.", "notes": ["The search met a lower state, at this charge or another, in which the host had rearranged further or another defect had formed. That state wasn't taken as a start.", "The quadrupole coupling of Al may be somewhat too small, through its PAW file.", "A small a of Zr is rough, and wasn't used in finding the point group. The couplings were calculated with VASP's fine grid doubled. "], "structure_in_HSE06": {"in_words": "One Al lies on a 7-fold site of Zr, with 5 O at 1.87 to 1.97 Å and 1 F at 2.29 Å. One F lies on a 3-fold site of O, with 2 Hf at 2.11 to 2.26 Å, 1 Al at 2.29 Å and 4 O at 2.47 to 2.70 Å. Those two atoms are 2.29 Å apart.", "atoms_as_element_x_y_z_spin": ["Al 0.18 0.62 -0.95 -0.01", "F -0.18 -0.62 0.95 0.00", "O -0.58 1.75 -2.22 0.00", "O 0.99 -0.91 -1.71 0.71", "O 1.57 1.37 0.12 0.00", "O -0.93 1.63 0.26 0.00", "O -1.25 -0.57 -1.61 0.25", "Hf 0.75 -2.39 1.61 0.00", "Hf -2.04 0.47 1.61 0.00", "O 2.09 1.59 -2.40 0.01", "O 2.38 -1.28 0.83 0.00", "O -2.80 -1.23 0.83 0.00", "O -1.42 -0.59 3.34 0.00", "O -0.86 -3.23 0.32 0.00", "O 1.21 -1.28 3.35 0.00"]}, "spin_on_all_atoms_by_element": {"HSE06": {"Al": -0.01, "F": 0.0, "Hf": -0.01, "O": 1.03, "Zr": 0.0}, "DD-PBE0": {"Al": -0.01, "F": 0.0, "Hf": -0.01, "O": 1.02, "Zr": 0.0}, "r²SCAN": {"Al": -0.01, "F": 0.0, "Hf": -0.01, "O": 1.03, "Zr": 0.0}, "PBEsol": {"Al": -0.01, "F": 0.0, "Hf": -0.01, "O": 1.02, "Zr": 0.0}}, "isotopes": {"²⁷Al": {"I": "5/2", "γ/2π_MHz/T": 11.103, "Q_barn": 0.1466, "natural_abundance_percent": 100.0, "tests_on_radicals": {"with s-like spin": {"all_electron_a_in_HSE06_MHz": 640, "VASP's_error_percent": {"HSE06": -1, "r²SCAN": -5, "PBEsol": 0}}, "with pure p spin": {"all_electron_a_in_HSE06_MHz": -118, "VASP's_error_percent": {"HSE06": 4, "r²SCAN": 11, "PBEsol": -4}}, "VASP's_error_in_b_in_HSE06_percent": 0}}, "¹⁹F": {"I": "1/2", "γ/2π_MHz/T": 40.078, "natural_abundance_percent": 100.0, "tests_on_radicals": {"with s-like spin": {"all_electron_a_in_HSE06_MHz": 999, "VASP's_error_percent": {"HSE06": -1, "r²SCAN": 7, "PBEsol": 0}}, "with pure p spin": {"all_electron_a_in_HSE06_MHz": 153, "VASP's_error_percent": {"HSE06": 32, "r²SCAN": 205, "PBEsol": 59}}, "VASP's_error_in_b_in_HSE06_percent": 1}}, "¹⁷O": {"I": "5/2", "γ/2π_MHz/T": -5.774, "Q_barn": -0.0256, "natural_abundance_percent": 0.038, "tests_on_radicals": {"with s-like spin": {"all_electron_a_in_HSE06_MHz": -275, "VASP's_error_percent": {"HSE06": 3, "r²SCAN": 15, "PBEsol": 6}}, "with pure p spin": {"all_electron_a_in_HSE06_MHz": -58.8, "VASP's_error_percent": {"HSE06": 5, "r²SCAN": 69, "PBEsol": 19}}, "VASP's_error_in_b_in_HSE06_percent": 2}}, "¹⁷⁷Hf": {"I": "7/2", "γ/2π_MHz/T": 1.728, "Q_barn": 3.37, "natural_abundance_percent": 18.6, "tests_on_radicals": {"with pure d spin": "none", "with s-like spin": {"all_electron_a_in_HSE06_MHz": 511, "VASP's_error_percent": {"HSE06": 10, "r²SCAN": 10, "PBEsol": 12}}, "VASP's_error_in_b_in_HSE06_percent": -7}}, "⁹¹Zr": {"I": "5/2", "γ/2π_MHz/T": -3.975, "Q_barn": -0.176, "natural_abundance_percent": 11.22, "tests_on_radicals": {"with pure d spin": {"all_electron_a_in_HSE06_MHz": 241, "VASP's_error_percent": {"HSE06": 16, "r²SCAN": 58}}, "with s-like spin": {"all_electron_a_in_HSE06_MHz": -255, "VASP's_error_percent": {"HSE06": -12, "r²SCAN": -9, "PBEsol": -10}}, "VASP's_error_in_b_in_HSE06_percent": 0}}}, "about_the_shells": "No symmetry was imposed on the runs. The approximate point group has those of the crystal's operations that keep the nearby atoms within 0.07 Å (0.2 Å in a flexible network, if its bonds match), and the main spins and their couplings within 15%, in HSE06 or on a mesh if one was run. Spins and tensors are averaged over it, since the supercell and its k-point often have less symmetry than the defect. Where they split like nuclei by more than that, the group found is too low. A shell is the nuclei of one element that lie about as far from the defect's middle and whose principal values match within about 5% of the largest, by symmetry or by chance. Its values are their mean, and its place, neighbours and axis are those of one of them. Only the defect's own atoms, those with the most spin and the most strongly coupled are given, and none that lies nearly as close to the defect's image in the next cell. The values are for one frozen structure, whose spin can be gathered on fewer atoms than ESR finds. A real centre that hops or tunnels between like distortions shows their average, and one on another of the host's sites may differ.", "approximate_point_group": "C1", "shells": [{"nucleus": "²⁷Al", "count": 1, "role": "the defect's own", "place_Å": "0.18 0.62 -0.95", "from_the_nearest_atom_with_the_most_spin_Å": 1.89, "neighbours": "5 O at 1.87 to 1.97 Å", "spin_on_each_atom": {"HSE06": -0.011, "DD-PBE0": -0.011, "r²SCAN": -0.011, "PBEsol": -0.008}, "spin_in_its_sphere_in_HSE06": {"s": -0.004, "p": -0.005, "d": -0.002}, "isotropic_a_MHz": {"HSE06": -33.8, "DD-PBE0": -32.6, "r²SCAN": -30.9, "PBEsol": -27.6}, "axial_b_MHz": {"HSE06": 0.85, "DD-PBE0": 0.83, "r²SCAN": 0.7, "PBEsol": 0.76}, "principal_values_in_HSE06_MHz": [-35.2, -34.1, -32.1], "axis_of_b_in_HSE06": "-0.46 0.80 0.37", "quadrupole_coupling_eQVzz/h_MHz": {"HSE06": 10.7, "DD-PBE0": 10.7, "r²SCAN": 10.3, "PBEsol": 10.6}, "η_in_HSE06": 0.15}, {"nucleus": "¹⁹F", "count": 1, "role": "the defect's own", "place_Å": "-0.18 -0.62 0.95", "from_the_nearest_atom_with_the_most_spin_Å": 2.92, "neighbours": "2 Hf at 2.11 to 2.26 Å and 1 Al at 2.29 Å", "spin_on_each_atom": {"HSE06": -0.002, "DD-PBE0": -0.001, "r²SCAN": -0.001, "PBEsol": -0.001}, "isotropic_a_MHz": {"HSE06": -8.48, "DD-PBE0": -8.03, "r²SCAN": -8.74, "PBEsol": -5.91}, "core's_part_of_a_in_HSE06_MHz": 0.45, "axial_b_MHz": {"HSE06": 1.85, "DD-PBE0": 1.84, "r²SCAN": 1.68, "PBEsol": 2.07}, "principal_values_in_HSE06_MHz": [-10.7, -9.93, -4.78], "axis_of_b_in_HSE06": "-0.46 0.13 0.88"}, {"nucleus": "¹⁷O", "count": 1, "role": "the one with the most spin in HSE06", "place_Å": "0.99 -0.91 -1.71", "neighbours": "1 Al at 1.89 Å, 1 Hf at 2.30 Å and 1 Zr at 2.60 Å", "spin_on_each_atom": {"HSE06": 0.712, "DD-PBE0": 0.69, "r²SCAN": 0.657, "PBEsol": 0.574}, "spin_in_its_sphere_in_HSE06": {"s": 0.012, "p": 0.589}, "isotropic_a_MHz": {"HSE06": -51.7, "DD-PBE0": -46.9, "r²SCAN": -89.1, "PBEsol": -30.1}, "core's_part_of_a_in_HSE06_MHz": 94.7, "axial_b_MHz": {"HSE06": -110, "DD-PBE0": -107, "r²SCAN": -103, "PBEsol": -87.2}, "principal_values_in_HSE06_MHz": [-272, 58.6, 58.1], "axis_of_b_in_HSE06": "0.96 0.25 -0.11", "quadrupole_coupling_eQVzz/h_MHz": {"HSE06": -11.3, "DD-PBE0": -10.9, "r²SCAN": -10.1, "PBEsol": -8.3}, "η_in_HSE06": 0.43}, {"nucleus": "¹⁷O", "count": 1, "place_Å": "-1.25 -0.57 -1.61", "from_the_nearest_atom_with_the_most_spin_Å": 2.27, "neighbours": "1 Al at 1.97 Å, 1 Zr at 2.08 Å, 1 Hf at 2.23 Å and 1 O at 2.27 Å", "spin_on_each_atom": {"HSE06": 0.251, "DD-PBE0": 0.264, "r²SCAN": 0.275, "PBEsol": 0.298}, "spin_in_its_sphere_in_HSE06": {"s": 0.008, "p": 0.218}, "isotropic_a_MHz": {"HSE06": -53.4, "DD-PBE0": -50.8, "r²SCAN": -64.1, "PBEsol": -38.6}, "core's_part_of_a_in_HSE06_MHz": 35.6, "axial_b_MHz": {"HSE06": -41.8, "DD-PBE0": -43.4, "r²SCAN": -44.9, "PBEsol": -46.4}, "principal_values_in_HSE06_MHz": [-137, -12.1, -11.3], "axis_of_b_in_HSE06": "0.93 -0.34 -0.13", "quadrupole_coupling_eQVzz/h_MHz": {"HSE06": -3.2, "DD-PBE0": -3.38, "r²SCAN": -3.48, "PBEsol": -3.78}, "η_in_HSE06": 0.3}, {"nucleus": "¹⁷O", "count": 1, "place_Å": "3.76 -0.58 -1.74", "from_the_nearest_atom_with_the_most_spin_Å": 2.78, "neighbours": "2 Zr at 2.00 to 2.25 Å and 1 Hf at 2.13 Å", "spin_on_each_atom": {"HSE06": 0.031, "DD-PBE0": 0.033, "r²SCAN": 0.039, "PBEsol": 0.049}, "spin_in_its_sphere_in_HSE06": {"s": 0.001, "p": 0.028}, "isotropic_a_MHz": {"HSE06": -6.36, "DD-PBE0": -5.99, "r²SCAN": -8.36, "PBEsol": -4.6}, "core's_part_of_a_in_HSE06_MHz": 4.57, "axial_b_MHz": {"HSE06": -5.59, "DD-PBE0": -5.82, "r²SCAN": -6.82, "PBEsol": -7.89}, "principal_values_in_HSE06_MHz": [-17.5, -0.85, -0.68], "axis_of_b_in_HSE06": "0.99 -0.13 -0.02", "quadrupole_coupling_eQVzz/h_MHz": {"HSE06": 1.54, "DD-PBE0": 1.51, "r²SCAN": 1.42, "PBEsol": 1.37}, "η_in_HSE06": 0.44}, {"nucleus": "¹⁷⁷Hf", "count": 1, "place_Å": "0.66 -2.24 -3.55", "from_the_nearest_atom_with_the_most_spin_Å": 2.3, "neighbours": "7 O at 2.02 to 2.30 Å", "spin_on_each_atom": {"HSE06": -0.007, "DD-PBE0": -0.006, "r²SCAN": -0.007, "PBEsol": -0.005}, "spin_in_its_sphere_in_HSE06": {"d": -0.006}, "isotropic_a_MHz": {"HSE06": -9.34, "DD-PBE0": -8.74, "r²SCAN": -9.05, "PBEsol": -7.37}, "axial_b_MHz": {"HSE06": -0.23, "DD-PBE0": -0.21, "r²SCAN": -0.22, "PBEsol": -0.15}, "principal_values_in_HSE06_MHz": [-9.81, -9.21, -9.01], "axis_of_b_in_HSE06": "0.62 0.68 0.40"}, {"nucleus": "⁹¹Zr", "count": 1, "place_Å": "-2.26 -2.27 -0.97", "from_the_nearest_atom_with_the_most_spin_Å": 3.6, "neighbours": "7 O at 2.08 to 2.26 Å", "spin_on_each_atom": {"HSE06": -0.002, "DD-PBE0": -0.001, "r²SCAN": -0.002, "PBEsol": 0.0}, "spin_in_its_sphere_in_HSE06": {"s": -0.001, "d": -0.001}, "isotropic_a_MHz": {"HSE06": 5.06, "DD-PBE0": 5.21, "r²SCAN": 5.76, "PBEsol": 5.82}, "axial_b_MHz": {"HSE06": -0.31, "DD-PBE0": -0.32, "r²SCAN": -0.32, "PBEsol": -0.33}, "principal_values_in_HSE06_MHz": [5.44, 5.29, 4.44], "axis_of_b_in_HSE06": "-0.41 0.90 -0.13", "quadrupole_coupling_eQVzz/h_MHz": {"HSE06": -16.2, "DD-PBE0": -16.0, "r²SCAN": -15.7, "PBEsol": -15.5}, "η_in_HSE06": 0.55}, {"nucleus": "¹⁷⁷Hf", "count": 1, "place_Å": "-1.88 0.44 -3.49", "from_the_nearest_atom_with_the_most_spin_Å": 3.64, "neighbours": "7 O at 2.05 to 2.29 Å", "spin_on_each_atom": {"HSE06": -0.001, "DD-PBE0": -0.001, "r²SCAN": -0.001, "PBEsol": -0.001}, "spin_in_its_sphere_in_HSE06": {"d": -0.001}, "isotropic_a_MHz": {"HSE06": -3.96, "DD-PBE0": -3.98, "r²SCAN": -4.88, "PBEsol": -4.74}, "axial_b_MHz": {"HSE06": 0.33, "DD-PBE0": 0.35, "r²SCAN": 0.33, "PBEsol": 0.37}, "principal_values_in_HSE06_MHz": [-4.34, -4.24, -3.3], "axis_of_b_in_HSE06": "-0.17 -0.38 0.91"}], "agreement_between_methods": {"about": "Each is against HSE06. The overlap is 1 − Σ|s − s′|/Σ(|s| + |s′|) over all atoms, and is 1 where their spins are the same. The counts and the mean are over the shells above that have a principal value of 5 MHz or more in HSE06, and the mean is of the changes' sizes, in the principal value whose axis lies nearest to that of HSE06's largest. DD-PBE0 has nearly HSE06's share of exact exchange in this host, so their agreement is little test.", "DD-PBE0": {"overlap_of_the_atoms'_spins": 0.98, "shells_with_the_same_sign_of_a": "7 of 7", "same_strongest_shell": true, "mean_change_in_the_largest_principal_value_percent": 3}, "r²SCAN": {"overlap_of_the_atoms'_spins": 0.95, "shells_with_the_same_sign_of_a": "7 of 7", "same_strongest_shell": true, "mean_change_in_the_largest_principal_value_percent": 10}, "PBEsol": {"overlap_of_the_atoms'_spins": 0.87, "shells_with_the_same_sign_of_a": "7 of 7", "same_strongest_shell": true, "mean_change_in_the_largest_principal_value_percent": 17}}, "host_crystal": {"space_group": "Pc", "primitive_cell_Å": ["0.0000 5.0511 0.0000", "-0.0077 0.0000 5.0781", "5.2654 0.0000 -0.0080"], "supercell_matrix": [[-2, 1, -1], [1, -2, -1], [-1, -2, 1]], "nearest_image_Å": 12.5}, "run_times": ["a rough start in PBEsol or PBEsol+U, an HSE06 relaxation, and the couplings in HSE06 and then in the three other methods, in VASP (144 atoms): 9,215 s on 16 vCPUs (Intel Xeon)."]}